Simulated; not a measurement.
{"formula": "InGeWO6", "space_group": "P4_2nm", "property": "dielectric response", "method": {"name": "r²SCAN+U (U = 3 eV on W) finite displacements for the vibrations and the Born charges, by forces and Berry phases, and HSE06 perturbation theory for the electronic permittivity, at 0 K, in its magnetic order", "program": "dft", "known_error": "In our tests of this method on magnetic insulators in which HSE06 gave a value, most of them with a U, the electronic permittivity was typically 5% from the measured one (12 crystals, whose mean errors reached 10%), and the static one typically 7% (15, many measured at room temperature, whose mean errors reached 21%), but no tested crystal had a moment on a 4d or 5d metal."}, "notes": ["The indices and the reflectance, at normal incidence, hold well below the gap and above the vibrations, and the polarisability is by Clausius and Mossotti's relation. A single permittivity is a mean over directions, and the single index and the reflectance follow from the mean electronic permittivity. The principal indices are listed lowest first, and the birefringence is their spread.", "Tensors have x along a and y in the plane of a and b, and a Born tensor is that of the atom at its site's listed position, with a row for each direction of the field. An element's sites are numbered in the structure's order.", "The listed frequencies are harmonic, at Γ and transverse, with each degenerate set given once. Stability away from Γ wasn't calculated.", "The static permittivity is for a cell that keeps its shape, so it leaves out any part from a piezoelectric strain.", "The values leave out spin–orbit coupling.", "The remaining notes are on the crystal's structure and ground state.", "The gap in r²SCAN+U may be too narrow, but a U on Mo or W can also open a gap in a crystal that is really a metal.", "The magnetic orders were compared without spin–orbit coupling, which is strong on W, and can change which is lowest.", "r²SCAN+U can choose the wrong magnetic order, or give one to a crystal that really has none.", "A U can give moments to a compound with one d electron that really has none, as it does the metal SrVO₃, and VO₂, whose ions really pair."], "caution": "Some of these results are doubtful; see the notes after them.", "structure": {"cell": {"a": 4.609, "c": 9.372}, "sites": [["In", "2a", 0, 0, 0], ["Ge", "2a", 0, 0, 0.3343], ["W", "2a", 0, 0, 0.6657], ["O", "4c", 0.1799, 0.1799, 0.4962], ["O", "4c", 0.2047, 0.2047, 0.1841], ["O", "4c", 0.2117, 0.2117, 0.825]], "relaxed_in": "r²SCAN+U (U = 3 eV on W)", "starting_structure": "a calculated one from the Alexandria database"}, "values": {"static_permittivity": 22.1, "electronic_permittivity": 4.81, "ionic_permittivity": 17.3, "refractive_index": 2.19, "principal_refractive_indices": [2.141, 2.141, 2.293], "birefringence": 0.152, "reflectance_below_the_gap": 0.14, "electronic_polarisability_Å3_per_formula_unit": 13.3, "static_permittivity_tensor": [[25.5, 0, 0], [0, 25.5, 0], [0, 0, 15.3]], "electronic_permittivity_tensor": [[4.58, 0, 0], [0, 4.58, 0], [0, 0, 5.26]], "born_charges_e": [{"site": "In", "mean": 3.59, "tensor": [[3.54, -0.21, 0], [-0.21, 3.54, 0], [0, 0, 3.71]]}, {"site": "Ge", "mean": 4.69, "tensor": [[4.63, -0.32, 0], [-0.32, 4.63, 0], [0, 0, 4.8]]}, {"site": "W", "mean": 6.37, "tensor": [[6.3, -1.47, 0], [-1.47, 6.3, 0], [0, 0, 6.51]]}, {"site": "O1", "mean": -2.28, "tensor": [[-1.96, -0.58, 0.51], [-0.58, -1.96, 0.51], [0.54, 0.54, -2.92]]}, {"site": "O2", "mean": -2.68, "tensor": [[-3.05, -1.67, 0.29], [-1.67, -3.05, 0.29], [0.18, 0.18, -1.95]]}, {"site": "O3", "mean": -2.36, "tensor": [[-2.22, -0.82, -0.6], [-0.82, -2.22, -0.6], [-0.68, -0.68, -2.64]]}], "infrared_active_frequencies_cm-1": [94, 118, 183, 228, 236, 249, 285, 299, 318, 321, 397, 452, 487, 503, 522, 522, 553, 610, 615, 652, 752, 809], "permittivity_that_each_adds": [0.95, 0.11, 3.65, 5.4, 0.07, 0.44, 0.17, 0.0, 1.53, 0.0, 3.17, 0.01, 0.19, 0.03, 0.68, 0.05, 0.02, 0.73, 0.01, 0.06, 0.02, 0.0], "other_optical_frequencies_cm-1": [131, 144, 213, 218, 261, 274, 336, 424, 443, 512, 564, 630, 649, 742, 833], "highest_polar_longitudinal_frequency_cm-1": 810}, "ground_state": {"method": "r²SCAN+U", "program": "dft", "energy_above_hull_meV_per_atom": 35, "magnetic_order": "antiferromagnetic"}, "notes_on_the_results": {"notes": ["Those differ slightly, which adds to the error of any difference between the runs, and can by itself fail a check.", "Perturbation theory here doesn't take r²SCAN with spin, so the electronic permittivity is HSE06's, on the same structure. The field's k-mesh was a little too coarse. So HSE06's response is corrected by half of the change that PBEsol+U shows from that mesh to a converged one, since HSE06's electronic permittivity changed by about that share in our tests. Uncorrected, the mean electronic permittivity is 4.79.", "Of the 17.3 that the ions add to the mean permittivity, 5.40 comes from the vibration at 228 cm⁻¹ (kinetic energy 49% O, 38% W and 11% In), 3.65 from that at 183 cm⁻¹ (53% In, 30% O and 10% W) and 3.17 from that at 397 cm⁻¹ (77% O and 13% Ge). The lowest vibration that adds 0.1 or more is at 94 cm⁻¹ (54% W and 40% In), and adds 0.95. The polar vibrations' mean frequency, weighted by what each adds and taken over inverse squares, is 213 cm⁻¹.", "The lowest optical vibration's kinetic energy is 54% W and 40% In, and the highest one's 100% O.", "For comparison, the crystal was relaxed again and calculated wholly in PBEsol, with a U of 6.2 eV on W. Its volume there is 0.4% larger. Its gap on the k-mesh is then 2.79 eV. That gives a mean electronic permittivity of 5.21 and a static one of 22.1, with the lowest vibration at 92 cm⁻¹. That relaxation, and any run in PBEsol with phonons or Berry phases, count in this record's times, but not in its values."]}, "run_times": {"this_property": ["r²SCAN+U finite-difference Γ-point phonons with their ground state (18 atoms, 64 k-points, spin-polarised): 4.0 min on 16 vCPUs (AMD EPYC).", "r²SCAN+U single point with Berry-phase polarisation, 22 runs (18 atoms, 147 k-points, spin-polarised): 9 to 34 s each on 16 vCPUs, summing to 6.5 min.", "HSE06 single point (18 atoms, 32 k-points, spin-polarised): 1.9 min on 16 vCPUs (AMD EPYC).", "HSE06 DFPT permittivity and Born charges with their ground state (18 atoms, 32 k-points, spin-polarised): 8.7 min on 32 vCPUs (Intel Xeon).", "PBEsol+U single point, 8 runs (18 atoms, spin-polarised): from 9 s (32 k-points, light settings) to 34 s (192 k-points) on 4 vCPUs, summing to 2.6 min.", "PBEsol+U search for the lowest filling of the orbitals, 3 runs (18 atoms, 16 k-points, spin-polarised, light settings): 10 to 39 s each on 4 vCPUs, summing to 60 s.", "PBEsol+U single point with band energies, 6 runs (18 atoms, 192 k-points, spin-polarised): from 19 s to 44 s (both of those: bands at 53 k-points) on 16 vCPUs, summing to 2.7 min.", "PBEsol+U DFPT permittivity and Born charges with their ground state (18 atoms, 32 k-points, spin-polarised): 51 s on 16 vCPUs (AMD EPYC).", "PBEsol+U DFPT permittivity and Born charges with their ground state (18 atoms, 64 k-points, further k-points of its own for the field's response, spin-polarised): 38 s on 16 vCPUs (AMD EPYC).", "PBEsol+U relaxation (18 atoms, 75 k-points, spin-polarised, 6 steps): 16 s on 16 vCPUs (AMD EPYC).", "PBEsol+U DFPT Γ-point phonons, permittivity and Born charges with their ground state (18 atoms, 64 k-points, further k-points of its own for the field's response, spin-polarised): 77 s on 16 vCPUs (AMD EPYC).", "Together these used 9.7 vCPU-hours."]}}